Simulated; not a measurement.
{"formula": "Tl3PuCl6", "space_group": "P2_1/c", "property": "magnetic ordering temperature, exchange couplings and magnons", "method": {"name": "r²SCAN+U (U = 1 eV on Pu) fit to collinear orders' energies, with a classical Monte Carlo", "program": "The DFT code and UppASD 6.0.2", "known_error": "Our tests had too few crystals with such spins to give its error."}, "notes": ["These values belong to the calculated collinear order, which may well not be the real one, and another order would have others.", "The couplings are from the energies of collinear orders, with the relaxed crystal held. 13 runs were made, in cells of up to 40 atoms. The k-meshes have 8 to 18 points.", "The remaining notes are on the crystal's structure and ground state.", "With spin–orbit coupling a gap in r²SCAN+U is usually too narrow, so it needn't be nearer the real one than the gap without.", "r²SCAN+U can choose the wrong magnetic order, or give one to a crystal that really has none."], "caution": "Some of these results are doubtful; see the notes after them.", "structure": {"cell": {"a": 7.416, "b": 8.324, "c": 12.499, "beta": 121.27}, "sites": [["Tl", "2a", 0, 0, 0], ["Tl", "4e", 0.2017, 0.0805, 0.737], ["Pu", "2d", 0.5, 0, 0.5], ["Cl", "4e", 0.148, 0.1618, 0.4561], ["Cl", "4e", 0.2596, 0.7248, 0.4179], ["Cl", "4e", 0.4119, 0.0686, 0.2645]], "relaxed_in": "r²SCAN+U (U = 1 eV on Pu)", "starting_structure": "a calculated one from the Alexandria database"}, "values": {"curie_temperature_K": null}, "ground_state": {"method": "r²SCAN+U", "program": "dft", "energy_above_hull_meV_per_atom": 27, "magnetic_order": "ferromagnetic", "kind_of_order_is_decided_in_this_method": false}, "notes_on_the_results": {"notes": ["The fit is too poor for any of the figures below to be given as a value. Such a misfit comes from couplings of more than two spins, from orbitals that are filled differently in different orders, or from longer couplings than could be fitted.", "They are fitted to E = −Σ J e·e over pairs of unit vectors, so a positive J favours parallel spins. There are 4 couplings, out to 8.3 Å, which take in those of longer bonds. Of the couplings, 2 are too small to tell from none, and taken as none. The fit misses the energies by 0.01 meV per spin, where those energies span 0.07 meV per spin. The spins are Pu 5.0 μB, by the orders' net moments. Spin–orbit coupling is left out, and the functional describes the f moments of Pu badly, so what follows may be far from the truth.", "No coupling reaches 0.01 meV, so its spins are as good as free, and there are no values.", "The remaining notes are on the crystal's structure and ground state.", "The ground state's moments on plutonium are the spins alone, without the orbital moments that spin–orbit coupling brings. The real moments on plutonium, and their order, may be quite different, or they may vanish.", "The magnetic order is undecided, since the lowest states are too close to rank with confidence. The spins lie 7.4 Å or more apart and hardly couple, so they would be paramagnetic at all but the lowest temperatures."]}, "run_times": {"this_property": ["r²SCAN+U single point, 12 runs (spin-polarised): from 30 s (40 atoms, 12 k-points) to 1.7 min (40 atoms, 8 k-points) on 16 vCPUs, summing to 10 min.", "r²SCAN+U single point (20 atoms, 18 k-points, spin-polarised): 2.0 min on 4 vCPUs (Intel Xeon).", "Together these used 2.8 vCPU-hours."]}}